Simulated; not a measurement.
{"formula": "Y2RhSi3", "space_group": "Fmmm", "property": "optical response and colour of a metal", "method": {"name": "r²SCAN", "program": "dft", "known_error": "In our tests on 21 metals, its reflectance near 633 nm missed the measured one by 4 percentage points in the median, but by 19 to 28 in copper, TiN and AuAl₂, and in an earlier test by 38 in VN."}, "notes": ["The spectrum is that of independent particles, without local fields or spin–orbit coupling. The free electrons' damping isn't calculated, but taken as 0.1 eV. The transitions between bands are smeared by 0.1 eV, and their lifetimes, which would smooth peaks and dips, are left out.", "A reflectance is a flat surface's at normal incidence, and the colour is that of its mirror reflection in daylight. They and ε are means over polarisations. The film is free-standing and has that mean ε, and the sunlight is AM1.5G. The sphere is far smaller than the wavelength, and a value for a range is a mean over photon energy. The dip is the lowest clear local minimum from 390 to 750 nm, and its place is only rough.", "The lowest plasmon is taken as the first energy at which ε₁ rises through zero with an ε₂ under 2, or under 5 if that zero is sharp. The strongest peak of energy loss can lie far higher. Over 8 eV ε₁ often grazes zero, so the plasmon can be many eV wide, and another zero could have counted. Its energy hasn't been tested against measurement."], "caution": "The crystal's structure or ground state is in some doubt; see the notes after the results.", "structure": {"cell": {"a": 8.105, "b": 8.123, "c": 14.05}, "sites": [["Y", "8f", 0.25, 0.25, 0.25], ["Y", "8g", 0.2494, 0, 0], ["Rh", "8i", 0, 0, 0.3336], ["Si", "8i", 0, 0, 0.1672], ["Si", "16m", 0, 0.2486, 0.4162]], "relaxed_in": "r²SCAN", "starting_structure": "a calculated one from the Alexandria database"}, "values": {"unscreened_plasma_energy_of_free_electrons_eV": 2.3, "least_unscreened_plasma_energy_over_polarisations_eV": 2.14, "polarisation_of_plasmon_and_onset": "along b", "lowest_plasmon_eV": 15.67, "interband_onset_eV": null, "reflectance_percent": {"450 nm": 44, "550 nm": 44, "633 nm": 49, "650 nm": 49}, "permittivity_at_633_nm": {"ε1": 4.0, "ε2": 18}, "dip_in_reflectance": {"wavelength_nm": 500, "reflectance_percent": 42}, "interband_ε2": {"0.5 eV": 45, "0.75 eV": 28, "1 eV": 21, "1.25 eV": 18, "1.5 eV": 20, "2 eV": 17, "3 eV": 15, "5 eV": 8.8}, "colour_CIELAB": {"L*": 73, "a*": 4, "b*": 2, "C*": 5}, "sunlight_absorbed_by_an_opaque_piece_percent": 51, "daylight_through_a_10_nm_film_percent": 29, "width_of_hyperbolic_range_eV": 0.0, "absorption_of_a_small_sphere_in_water_um2_per_um3": {"400 to 700 nm": 13, "700 to 1350 nm": 5.7}, "mean_interband_ε2_from_800_to_2500_nm": 25}, "ground_state": {"method": "r²SCAN", "program": "dft", "energy_above_hull_meV_per_atom": 5, "magnetic_order": "none"}, "notes_on_the_results": {"notes": ["The free electrons' plasma energy is 2.30 eV (2.1 along a, 2.6 along b and 2.2 along c). The plasmon is given for light polarised along b, where the crystal conducts best. That polarisation's ε₁ first rises through zero at 0.47 eV, but with an ε₂ of 35 that is too damped to count as a plasmon. The lowest zero that is sharp, or has little loss, is the plasmon at 15.67 eV.", "For light polarised along b, the ε₂ of the transitions between bands is already over 1 at 0.3 eV, the lowest energy that is looked at, so no onset is given. A clear window, in which it stays under 1 just above the plasmon, is looked for only where the plasmon lies under 5 eV.", "At 633 nm, by axis, ε is 8.0 + 11i along a, 7.1 + 23i along b and −3.0 + 19i along c. Depending on the polarisation, it reflects 38% along a, 52% along b and 56% along c, a contrast of 18 points.", "The absorption of a small sphere of it in water has no strong, clear peak between 0.5 and 5 eV, but rises to 52 μm² per μm³ by 5 eV. The sphere's plasmon needs ε₁ near −3.5 and a small ε₂.", "From 3.78 eV to 6.12 eV, ε₁ is negative for one polarisation and positive for another, and that is the widest of several such stretches. But to count as hyperbolic it has to be larger in size than ε₂ in both, and no such range is 0.05 eV wide. Within that stretch it comes nearest at 4.72 eV, where ε is 1.9 + 8.1i along a, −3.3 + 9.3i along b and −1.4 + 9.3i along c.", "The remaining notes are on the crystal's structure and ground state.", "The crystal lies 5 meV per atom above another structure of this formula, one from the Materials Project in space group P6_3/mmc."]}, "run_times": {"this_property": ["r²SCAN single point with independent-particle optics (12 atoms, 243 k-points, 150 bands, k·p interpolation between the k-points): 3.8 min on 4 vCPUs (Intel Xeon)."]}}